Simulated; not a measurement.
{"series": "the Al vacancy in a stack of In₀.₅Al₀.₅As on In₀.₅Ga₀.₅As(001), by its depth at interface 1, the (001) interface of In₀.₅Ga₀.₅As under In₀.₅Al₀.₅As", "what_changes": "its depth, and with it the local bonds and strain, and the potential of any built-in field, which in a glass is an accident of this small cell", "about": "These values are gathered from the members' own records, and the series may have further members that aren't given here. A pair of members is compared in the methods that have both. The methods disagree on it if two put it in opposite orders, each by more than any stated margin, and it's otherwise too close to tell if one is within that margin. Signs are counted likewise. A percentage is null where the mean size is within the margin. Agreement between methods doesn't show that they're right.", "quantities": [{"quantity": "the level +3/+2, in eV over the valence edge of In₀.₅Ga₀.₅As", "methods_and_checks": ["Plane-wave PAW DFT, with waves that fade out about a cutoff of 510 eV and end at 561, the one k-point (¼, ¼, ¼) and 0.01 eV of Gaussian smearing. The meta-GGA r²SCAN and the screened hybrid HSE06 each relaxed all the atoms, at a fixed lattice. Each cell is a periodic stack of 200 to 350 atoms or so, and a charge's images are corrected for in a model of layered dielectrics. Each charge has the lowest form that a search found near that site with the charge kept at the defect. Where a level lies outside the stack's gap, one of its charges is only metastable, and may lie several eV over a form that gives its carrier to the bands. A layer's band edges are calculated apart, in the same functional on a k-mesh, and lined up by the potential at its inner atoms. They are the bulk material's, and lack a thin layer's confinement, though a monolayer's are those of the lone sheet. A crystal's have r²SCAN's shift from spin–orbit coupling, which nothing else has, and a glass's lie in the tails of its bands. Against 10 measured levels of dangling bonds at Si and SiC under SiO₂, HSE06 was 0.58 eV off on average (28% of the gap). That failed our check, as it did no better between like cases than predicting no change. On Si its +1/0 levels were on average 0.31 eV too low (28%), and its 0/−1 levels 0.13 eV too high (12%). On SiC those of a C adatom over a second-layer C, which may not be the measured centre, were 2.01 eV too high (62%). Against 46 measured levels of main-group defects in bulk crystals, placed in the middle of such stacks' channels, HSE06 gave a value for 43, and was 0.13 eV off on average (7% of the gap). That missed our marks, but beat predicting no change between like cases. Against 24 measured levels of transition metals placed likewise, HSE06 was 0.18 eV off on average (13% of the gap). That passed our check. Against 7 measured valence offsets of heterojunctions, HSE06 was 0.12 eV off on average (23% of their size). That missed our marks, but beat predicting no change between like cases. HSE06's isotropic hyperfine couplings were a median of 22% from 9 measured ones. That missed our marks, but beat predicting no change between like cases."], "members": [{"member": "0.7 Å into the In₀.₅Al₀.₅As from interface 1, the (001) interface of In₀.₅Ga₀.₅As under In₀.₅Al₀.₅As (at Al109, which was bonded to four As)", "note": "In HSE06 these two charges are never the lowest together. In HSE06's charge +3, +2, +1 and 0 a neighbouring As has moved into the vacant site and left its own, which makes another defect. So a level between such a charge and another joins two different defects.", "HSE06": 0.12, "HISS": 0.32, "TASK": -0.08}, {"member": "3.7 Å into the In₀.₅Al₀.₅As from interface 1, the (001) interface of In₀.₅Ga₀.₅As under In₀.₅Al₀.₅As (at Al125, which was bonded to four As)", "note": "In HSE06 these two charges are never the lowest together. In HSE06's charge +3, +2, +1 and 0 a neighbouring As has moved into the vacant site and left its own, which makes another defect. So a level between such a charge and another joins two different defects.", "HSE06": 0.1, "HISS": 0.3, "TASK": -0.1}, {"member": "6.6 Å into the In₀.₅Al₀.₅As from interface 1, the (001) interface of In₀.₅Ga₀.₅As under In₀.₅Al₀.₅As (at Al141, which was bonded to four As)", "note": "In HSE06 these two charges are never the lowest together. In HSE06's charge +3, +2, +1 and 0 a neighbouring As has moved into the vacant site and left its own, which makes another defect. So a level between such a charge and another joins two different defects.", "HSE06": 0.1, "HISS": 0.29, "TASK": -0.11}], "agreement": {"margin": 0.05, "HISS against HSE06": {"on_each_member's_sign": {"agree": 3, "disagree": 0}, "on_each_pair's_order": {"agree": 0, "disagree": 0, "too_close_to_tell": 3}, "mean_difference": 0.197, "mean_absolute_difference_as_percent_of_the_mean_size": 184.4, "mean_absolute_difference_in_changes_between_members_as_percent_of_their_mean_size": null}, "TASK against HSE06": {"on_each_member's_sign": {"agree": 0, "disagree": 3}, "on_each_pair's_order": {"agree": 0, "disagree": 0, "too_close_to_tell": 3}, "mean_difference": -0.203, "mean_absolute_difference_as_percent_of_the_mean_size": 190.6, "mean_absolute_difference_in_changes_between_members_as_percent_of_their_mean_size": null}}}, {"quantity": "the level +3/+1, in eV over the valence edge of In₀.₅Ga₀.₅As", "methods_and_checks": ["Plane-wave PAW DFT, with waves that fade out about a cutoff of 510 eV and end at 561, the one k-point (¼, ¼, ¼) and 0.01 eV of Gaussian smearing. The meta-GGA r²SCAN and the screened hybrid HSE06 each relaxed all the atoms, at a fixed lattice. Each cell is a periodic stack of 200 to 350 atoms or so, and a charge's images are corrected for in a model of layered dielectrics. Each charge has the lowest form that a search found near that site with the charge kept at the defect. Where a level lies outside the stack's gap, one of its charges is only metastable, and may lie several eV over a form that gives its carrier to the bands. A layer's band edges are calculated apart, in the same functional on a k-mesh, and lined up by the potential at its inner atoms. They are the bulk material's, and lack a thin layer's confinement, though a monolayer's are those of the lone sheet. A crystal's have r²SCAN's shift from spin–orbit coupling, which nothing else has, and a glass's lie in the tails of its bands. Against 10 measured levels of dangling bonds at Si and SiC under SiO₂, HSE06 was 0.58 eV off on average (28% of the gap). That failed our check, as it did no better between like cases than predicting no change. On Si its +1/0 levels were on average 0.31 eV too low (28%), and its 0/−1 levels 0.13 eV too high (12%). On SiC those of a C adatom over a second-layer C, which may not be the measured centre, were 2.01 eV too high (62%). Against 46 measured levels of main-group defects in bulk crystals, placed in the middle of such stacks' channels, HSE06 gave a value for 43, and was 0.13 eV off on average (7% of the gap). That missed our marks, but beat predicting no change between like cases. Against 24 measured levels of transition metals placed likewise, HSE06 was 0.18 eV off on average (13% of the gap). That passed our check. Against 7 measured valence offsets of heterojunctions, HSE06 was 0.12 eV off on average (23% of their size). That missed our marks, but beat predicting no change between like cases. HSE06's isotropic hyperfine couplings were a median of 22% from 9 measured ones. That missed our marks, but beat predicting no change between like cases."], "members": [{"member": "0.7 Å into the In₀.₅Al₀.₅As from interface 1, the (001) interface of In₀.₅Ga₀.₅As under In₀.₅Al₀.₅As (at Al109, which was bonded to four As)", "note": "In HSE06's charge +3, +2, +1 and 0 a neighbouring As has moved into the vacant site and left its own, which makes another defect. So a level between such a charge and another joins two different defects.", "HSE06": -0.13, "HISS": 0.04, "TASK": -0.31, "r²SCAN": -0.35}, {"member": "3.7 Å into the In₀.₅Al₀.₅As from interface 1, the (001) interface of In₀.₅Ga₀.₅As under In₀.₅Al₀.₅As (at Al125, which was bonded to four As)", "note": "In HSE06's charge +3, +2, +1 and 0 a neighbouring As has moved into the vacant site and left its own, which makes another defect. So a level between such a charge and another joins two different defects.", "HSE06": -0.24, "HISS": -0.05, "r²SCAN": -0.45}, {"member": "6.6 Å into the In₀.₅Al₀.₅As from interface 1, the (001) interface of In₀.₅Ga₀.₅As under In₀.₅Al₀.₅As (at Al141, which was bonded to four As)", "note": "In HSE06's charge +3, +2, +1 and 0 a neighbouring As has moved into the vacant site and left its own, which makes another defect. So a level between such a charge and another joins two different defects.", "HSE06": -0.25, "HISS": -0.07, "r²SCAN": -0.47}]}, {"quantity": "the level +2/+1, in eV over the valence edge of In₀.₅Ga₀.₅As", "methods_and_checks": ["Plane-wave PAW DFT, with waves that fade out about a cutoff of 510 eV and end at 561, the one k-point (¼, ¼, ¼) and 0.01 eV of Gaussian smearing. The meta-GGA r²SCAN and the screened hybrid HSE06 each relaxed all the atoms, at a fixed lattice. Each cell is a periodic stack of 200 to 350 atoms or so, and a charge's images are corrected for in a model of layered dielectrics. Each charge has the lowest form that a search found near that site with the charge kept at the defect. Where a level lies outside the stack's gap, one of its charges is only metastable, and may lie several eV over a form that gives its carrier to the bands. A layer's band edges are calculated apart, in the same functional on a k-mesh, and lined up by the potential at its inner atoms. They are the bulk material's, and lack a thin layer's confinement, though a monolayer's are those of the lone sheet. A crystal's have r²SCAN's shift from spin–orbit coupling, which nothing else has, and a glass's lie in the tails of its bands. Against 10 measured levels of dangling bonds at Si and SiC under SiO₂, HSE06 was 0.58 eV off on average (28% of the gap). That failed our check, as it did no better between like cases than predicting no change. On Si its +1/0 levels were on average 0.31 eV too low (28%), and its 0/−1 levels 0.13 eV too high (12%). On SiC those of a C adatom over a second-layer C, which may not be the measured centre, were 2.01 eV too high (62%). Against 46 measured levels of main-group defects in bulk crystals, placed in the middle of such stacks' channels, HSE06 gave a value for 43, and was 0.13 eV off on average (7% of the gap). That missed our marks, but beat predicting no change between like cases. Against 24 measured levels of transition metals placed likewise, HSE06 was 0.18 eV off on average (13% of the gap). That passed our check. Against 7 measured valence offsets of heterojunctions, HSE06 was 0.12 eV off on average (23% of their size). That missed our marks, but beat predicting no change between like cases. HSE06's isotropic hyperfine couplings were a median of 22% from 9 measured ones. That missed our marks, but beat predicting no change between like cases."], "members": [{"member": "0.7 Å into the In₀.₅Al₀.₅As from interface 1, the (001) interface of In₀.₅Ga₀.₅As under In₀.₅Al₀.₅As (at Al109, which was bonded to four As)", "note": "In HSE06 these two charges are never the lowest together. In HSE06's charge +3, +2, +1 and 0 a neighbouring As has moved into the vacant site and left its own, which makes another defect. So a level between such a charge and another joins two different defects.", "HISS": -0.24}, {"member": "3.7 Å into the In₀.₅Al₀.₅As from interface 1, the (001) interface of In₀.₅Ga₀.₅As under In₀.₅Al₀.₅As (at Al125, which was bonded to four As)", "note": "In HSE06 these two charges are never the lowest together. In HSE06's charge +3, +2, +1 and 0 a neighbouring As has moved into the vacant site and left its own, which makes another defect. So a level between such a charge and another joins two different defects."}, {"member": "6.6 Å into the In₀.₅Al₀.₅As from interface 1, the (001) interface of In₀.₅Ga₀.₅As under In₀.₅Al₀.₅As (at Al141, which was bonded to four As)", "note": "In HSE06 these two charges are never the lowest together. In HSE06's charge +3, +2, +1 and 0 a neighbouring As has moved into the vacant site and left its own, which makes another defect. So a level between such a charge and another joins two different defects.", "HSE06": -0.6}]}, {"quantity": "the level +1/0, in eV over the valence edge of In₀.₅Ga₀.₅As", "methods_and_checks": ["Plane-wave PAW DFT, with waves that fade out about a cutoff of 510 eV and end at 561, the one k-point (¼, ¼, ¼) and 0.01 eV of Gaussian smearing. The meta-GGA r²SCAN and the screened hybrid HSE06 each relaxed all the atoms, at a fixed lattice. Each cell is a periodic stack of 200 to 350 atoms or so, and a charge's images are corrected for in a model of layered dielectrics. Each charge has the lowest form that a search found near that site with the charge kept at the defect. Where a level lies outside the stack's gap, one of its charges is only metastable, and may lie several eV over a form that gives its carrier to the bands. A layer's band edges are calculated apart, in the same functional on a k-mesh, and lined up by the potential at its inner atoms. They are the bulk material's, and lack a thin layer's confinement, though a monolayer's are those of the lone sheet. A crystal's have r²SCAN's shift from spin–orbit coupling, which nothing else has, and a glass's lie in the tails of its bands. Against 10 measured levels of dangling bonds at Si and SiC under SiO₂, HSE06 was 0.58 eV off on average (28% of the gap). That failed our check, as it did no better between like cases than predicting no change. On Si its +1/0 levels were on average 0.31 eV too low (28%), and its 0/−1 levels 0.13 eV too high (12%). On SiC those of a C adatom over a second-layer C, which may not be the measured centre, were 2.01 eV too high (62%). Against 46 measured levels of main-group defects in bulk crystals, placed in the middle of such stacks' channels, HSE06 gave a value for 43, and was 0.13 eV off on average (7% of the gap). That missed our marks, but beat predicting no change between like cases. Against 24 measured levels of transition metals placed likewise, HSE06 was 0.18 eV off on average (13% of the gap). That passed our check. Against 7 measured valence offsets of heterojunctions, HSE06 was 0.12 eV off on average (23% of their size). That missed our marks, but beat predicting no change between like cases. HSE06's isotropic hyperfine couplings were a median of 22% from 9 measured ones. That missed our marks, but beat predicting no change between like cases."], "members": [{"member": "0.7 Å into the In₀.₅Al₀.₅As from interface 1, the (001) interface of In₀.₅Ga₀.₅As under In₀.₅Al₀.₅As (at Al109, which was bonded to four As)", "note": "In HSE06 these two charges are never the lowest together. In HSE06's charge +3, +2, +1 and 0 a neighbouring As has moved into the vacant site and left its own, which makes another defect. So a level between such a charge and another joins two different defects.", "HSE06": 0.77, "HISS": 0.98, "TASK": 0.69, "r²SCAN": 0.5}, {"member": "3.7 Å into the In₀.₅Al₀.₅As from interface 1, the (001) interface of In₀.₅Ga₀.₅As under In₀.₅Al₀.₅As (at Al125, which was bonded to four As)", "note": "In HSE06 these two charges are never the lowest together. In HSE06's charge +3, +2, +1 and 0 a neighbouring As has moved into the vacant site and left its own, which makes another defect. So a level between such a charge and another joins two different defects."}, {"member": "6.6 Å into the In₀.₅Al₀.₅As from interface 1, the (001) interface of In₀.₅Ga₀.₅As under In₀.₅Al₀.₅As (at Al141, which was bonded to four As)", "note": "In HSE06 these two charges are never the lowest together. In HSE06's charge +3, +2, +1 and 0 a neighbouring As has moved into the vacant site and left its own, which makes another defect. So a level between such a charge and another joins two different defects."}]}, {"quantity": "the level +1/−2, in eV over the valence edge of In₀.₅Ga₀.₅As", "methods_and_checks": ["Plane-wave PAW DFT, with waves that fade out about a cutoff of 510 eV and end at 561, the one k-point (¼, ¼, ¼) and 0.01 eV of Gaussian smearing. The meta-GGA r²SCAN and the screened hybrid HSE06 each relaxed all the atoms, at a fixed lattice. Each cell is a periodic stack of 200 to 350 atoms or so, and a charge's images are corrected for in a model of layered dielectrics. Each charge has the lowest form that a search found near that site with the charge kept at the defect. Where a level lies outside the stack's gap, one of its charges is only metastable, and may lie several eV over a form that gives its carrier to the bands. A layer's band edges are calculated apart, in the same functional on a k-mesh, and lined up by the potential at its inner atoms. They are the bulk material's, and lack a thin layer's confinement, though a monolayer's are those of the lone sheet. A crystal's have r²SCAN's shift from spin–orbit coupling, which nothing else has, and a glass's lie in the tails of its bands. Against 10 measured levels of dangling bonds at Si and SiC under SiO₂, HSE06 was 0.58 eV off on average (28% of the gap). That failed our check, as it did no better between like cases than predicting no change. On Si its +1/0 levels were on average 0.31 eV too low (28%), and its 0/−1 levels 0.13 eV too high (12%). On SiC those of a C adatom over a second-layer C, which may not be the measured centre, were 2.01 eV too high (62%). Against 46 measured levels of main-group defects in bulk crystals, placed in the middle of such stacks' channels, HSE06 gave a value for 43, and was 0.13 eV off on average (7% of the gap). That missed our marks, but beat predicting no change between like cases. Against 24 measured levels of transition metals placed likewise, HSE06 was 0.18 eV off on average (13% of the gap). That passed our check. Against 7 measured valence offsets of heterojunctions, HSE06 was 0.12 eV off on average (23% of their size). That missed our marks, but beat predicting no change between like cases. HSE06's isotropic hyperfine couplings were a median of 22% from 9 measured ones. That missed our marks, but beat predicting no change between like cases."], "members": [{"member": "0.7 Å into the In₀.₅Al₀.₅As from interface 1, the (001) interface of In₀.₅Ga₀.₅As under In₀.₅Al₀.₅As (at Al109, which was bonded to four As)", "note": "In HSE06's charge +3, +2, +1 and 0 a neighbouring As has moved into the vacant site and left its own, which makes another defect. So a level between such a charge and another joins two different defects.", "HSE06": 0.52, "TASK": 0.36, "r²SCAN": 0.26}, {"member": "3.7 Å into the In₀.₅Al₀.₅As from interface 1, the (001) interface of In₀.₅Ga₀.₅As under In₀.₅Al₀.₅As (at Al125, which was bonded to four As)", "note": "In HSE06's charge +3, +2, +1 and 0 a neighbouring As has moved into the vacant site and left its own, which makes another defect. So a level between such a charge and another joins two different defects.", "HSE06": 0.52, "HISS": 0.65, "TASK": 0.31, "r²SCAN": 0.26}, {"member": "6.6 Å into the In₀.₅Al₀.₅As from interface 1, the (001) interface of In₀.₅Ga₀.₅As under In₀.₅Al₀.₅As (at Al141, which was bonded to four As)", "note": "In HSE06's charge +3, +2, +1 and 0 a neighbouring As has moved into the vacant site and left its own, which makes another defect. So a level between such a charge and another joins two different defects.", "HSE06": 0.53, "HISS": 0.65, "TASK": 0.32, "r²SCAN": 0.27}]}, {"quantity": "the level 0/−1, in eV over the valence edge of In₀.₅Ga₀.₅As", "methods_and_checks": ["Plane-wave PAW DFT, with waves that fade out about a cutoff of 510 eV and end at 561, the one k-point (¼, ¼, ¼) and 0.01 eV of Gaussian smearing. The meta-GGA r²SCAN and the screened hybrid HSE06 each relaxed all the atoms, at a fixed lattice. Each cell is a periodic stack of 200 to 350 atoms or so, and a charge's images are corrected for in a model of layered dielectrics. Each charge has the lowest form that a search found near that site with the charge kept at the defect. Where a level lies outside the stack's gap, one of its charges is only metastable, and may lie several eV over a form that gives its carrier to the bands. A layer's band edges are calculated apart, in the same functional on a k-mesh, and lined up by the potential at its inner atoms. They are the bulk material's, and lack a thin layer's confinement, though a monolayer's are those of the lone sheet. A crystal's have r²SCAN's shift from spin–orbit coupling, which nothing else has, and a glass's lie in the tails of its bands. Against 10 measured levels of dangling bonds at Si and SiC under SiO₂, HSE06 was 0.58 eV off on average (28% of the gap). That failed our check, as it did no better between like cases than predicting no change. On Si its +1/0 levels were on average 0.31 eV too low (28%), and its 0/−1 levels 0.13 eV too high (12%). On SiC those of a C adatom over a second-layer C, which may not be the measured centre, were 2.01 eV too high (62%). Against 46 measured levels of main-group defects in bulk crystals, placed in the middle of such stacks' channels, HSE06 gave a value for 43, and was 0.13 eV off on average (7% of the gap). That missed our marks, but beat predicting no change between like cases. Against 24 measured levels of transition metals placed likewise, HSE06 was 0.18 eV off on average (13% of the gap). That passed our check. Against 7 measured valence offsets of heterojunctions, HSE06 was 0.12 eV off on average (23% of their size). That missed our marks, but beat predicting no change between like cases. HSE06's isotropic hyperfine couplings were a median of 22% from 9 measured ones. That missed our marks, but beat predicting no change between like cases."], "members": [{"member": "0.7 Å into the In₀.₅Al₀.₅As from interface 1, the (001) interface of In₀.₅Ga₀.₅As under In₀.₅Al₀.₅As (at Al109, which was bonded to four As)", "note": "In HSE06 these two charges are never the lowest together. In HSE06's charge +3, +2, +1 and 0 a neighbouring As has moved into the vacant site and left its own, which makes another defect. So a level between such a charge and another joins two different defects."}, {"member": "3.7 Å into the In₀.₅Al₀.₅As from interface 1, the (001) interface of In₀.₅Ga₀.₅As under In₀.₅Al₀.₅As (at Al125, which was bonded to four As)", "note": "In HSE06 these two charges are never the lowest together. In HSE06's charge +3, +2, +1 and 0 a neighbouring As has moved into the vacant site and left its own, which makes another defect. So a level between such a charge and another joins two different defects.", "HSE06": 0.36, "HISS": 0.3, "TASK": -0.11, "r²SCAN": 0.0}, {"member": "6.6 Å into the In₀.₅Al₀.₅As from interface 1, the (001) interface of In₀.₅Ga₀.₅As under In₀.₅Al₀.₅As (at Al141, which was bonded to four As)", "note": "In HSE06 these two charges are never the lowest together. In HSE06's charge +3, +2, +1 and 0 a neighbouring As has moved into the vacant site and left its own, which makes another defect. So a level between such a charge and another joins two different defects.", "HSE06": 0.37, "HISS": 0.28, "TASK": -0.11, "r²SCAN": 0.01}]}, {"quantity": "the level −1/−2, in eV over the valence edge of In₀.₅Ga₀.₅As", "methods_and_checks": ["Plane-wave PAW DFT, with waves that fade out about a cutoff of 510 eV and end at 561, the one k-point (¼, ¼, ¼) and 0.01 eV of Gaussian smearing. The meta-GGA r²SCAN and the screened hybrid HSE06 each relaxed all the atoms, at a fixed lattice. Each cell is a periodic stack of 200 to 350 atoms or so, and a charge's images are corrected for in a model of layered dielectrics. Each charge has the lowest form that a search found near that site with the charge kept at the defect. Where a level lies outside the stack's gap, one of its charges is only metastable, and may lie several eV over a form that gives its carrier to the bands. A layer's band edges are calculated apart, in the same functional on a k-mesh, and lined up by the potential at its inner atoms. They are the bulk material's, and lack a thin layer's confinement, though a monolayer's are those of the lone sheet. A crystal's have r²SCAN's shift from spin–orbit coupling, which nothing else has, and a glass's lie in the tails of its bands. Against 10 measured levels of dangling bonds at Si and SiC under SiO₂, HSE06 was 0.58 eV off on average (28% of the gap). That failed our check, as it did no better between like cases than predicting no change. On Si its +1/0 levels were on average 0.31 eV too low (28%), and its 0/−1 levels 0.13 eV too high (12%). On SiC those of a C adatom over a second-layer C, which may not be the measured centre, were 2.01 eV too high (62%). Against 46 measured levels of main-group defects in bulk crystals, placed in the middle of such stacks' channels, HSE06 gave a value for 43, and was 0.13 eV off on average (7% of the gap). That missed our marks, but beat predicting no change between like cases. Against 24 measured levels of transition metals placed likewise, HSE06 was 0.18 eV off on average (13% of the gap). That passed our check. Against 7 measured valence offsets of heterojunctions, HSE06 was 0.12 eV off on average (23% of their size). That missed our marks, but beat predicting no change between like cases. HSE06's isotropic hyperfine couplings were a median of 22% from 9 measured ones. That missed our marks, but beat predicting no change between like cases."], "members": [{"member": "0.7 Å into the In₀.₅Al₀.₅As from interface 1, the (001) interface of In₀.₅Ga₀.₅As under In₀.₅Al₀.₅As (at Al109, which was bonded to four As)", "note": "In HSE06 these two charges are never the lowest together. In HSE06's charge +3, +2, +1 and 0 a neighbouring As has moved into the vacant site and left its own, which makes another defect. So a level between such a charge and another joins two different defects.", "TASK": 0.16, "r²SCAN": 0.05}, {"member": "3.7 Å into the In₀.₅Al₀.₅As from interface 1, the (001) interface of In₀.₅Ga₀.₅As under In₀.₅Al₀.₅As (at Al125, which was bonded to four As)", "note": "In HSE06 these two charges are never the lowest together. In HSE06's charge +3, +2, +1 and 0 a neighbouring As has moved into the vacant site and left its own, which makes another defect. So a level between such a charge and another joins two different defects.", "HISS": 0.43, "TASK": 0.16, "r²SCAN": 0.06}, {"member": "6.6 Å into the In₀.₅Al₀.₅As from interface 1, the (001) interface of In₀.₅Ga₀.₅As under In₀.₅Al₀.₅As (at Al141, which was bonded to four As)", "note": "In HSE06 these two charges are never the lowest together. In HSE06's charge +3, +2, +1 and 0 a neighbouring As has moved into the vacant site and left its own, which makes another defect. So a level between such a charge and another joins two different defects.", "HISS": 0.44, "TASK": 0.16, "r²SCAN": 0.06}]}, {"quantity": "the level −2/−3, in eV over the valence edge of In₀.₅Ga₀.₅As", "methods_and_checks": ["Plane-wave PAW DFT, with waves that fade out about a cutoff of 510 eV and end at 561, the one k-point (¼, ¼, ¼) and 0.01 eV of Gaussian smearing. The meta-GGA r²SCAN and the screened hybrid HSE06 each relaxed all the atoms, at a fixed lattice. Each cell is a periodic stack of 200 to 350 atoms or so, and a charge's images are corrected for in a model of layered dielectrics. Each charge has the lowest form that a search found near that site with the charge kept at the defect. Where a level lies outside the stack's gap, one of its charges is only metastable, and may lie several eV over a form that gives its carrier to the bands. A layer's band edges are calculated apart, in the same functional on a k-mesh, and lined up by the potential at its inner atoms. They are the bulk material's, and lack a thin layer's confinement, though a monolayer's are those of the lone sheet. A crystal's have r²SCAN's shift from spin–orbit coupling, which nothing else has, and a glass's lie in the tails of its bands. Against 10 measured levels of dangling bonds at Si and SiC under SiO₂, HSE06 was 0.58 eV off on average (28% of the gap). That failed our check, as it did no better between like cases than predicting no change. On Si its +1/0 levels were on average 0.31 eV too low (28%), and its 0/−1 levels 0.13 eV too high (12%). On SiC those of a C adatom over a second-layer C, which may not be the measured centre, were 2.01 eV too high (62%). Against 46 measured levels of main-group defects in bulk crystals, placed in the middle of such stacks' channels, HSE06 gave a value for 43, and was 0.13 eV off on average (7% of the gap). That missed our marks, but beat predicting no change between like cases. Against 24 measured levels of transition metals placed likewise, HSE06 was 0.18 eV off on average (13% of the gap). That passed our check. Against 7 measured valence offsets of heterojunctions, HSE06 was 0.12 eV off on average (23% of their size). That missed our marks, but beat predicting no change between like cases. HSE06's isotropic hyperfine couplings were a median of 22% from 9 measured ones. That missed our marks, but beat predicting no change between like cases."], "members": [{"member": "0.7 Å into the In₀.₅Al₀.₅As from interface 1, the (001) interface of In₀.₅Ga₀.₅As under In₀.₅Al₀.₅As (at Al109, which was bonded to four As)", "note": "In HSE06's charge +3, +2, +1 and 0 a neighbouring As has moved into the vacant site and left its own, which makes another defect. So a level between such a charge and another joins two different defects."}, {"member": "3.7 Å into the In₀.₅Al₀.₅As from interface 1, the (001) interface of In₀.₅Ga₀.₅As under In₀.₅Al₀.₅As (at Al125, which was bonded to four As)", "note": "In HSE06's charge +3, +2, +1 and 0 a neighbouring As has moved into the vacant site and left its own, which makes another defect. So a level between such a charge and another joins two different defects.", "HISS": 0.81, "TASK": 0.55, "r²SCAN": 0.4}, {"member": "6.6 Å into the In₀.₅Al₀.₅As from interface 1, the (001) interface of In₀.₅Ga₀.₅As under In₀.₅Al₀.₅As (at Al141, which was bonded to four As)", "note": "In HSE06's charge +3, +2, +1 and 0 a neighbouring As has moved into the vacant site and left its own, which makes another defect. So a level between such a charge and another joins two different defects.", "HISS": 0.81, "TASK": 0.56, "r²SCAN": 0.4}]}, {"quantity": "the formation energy of charge +3, in eV, with atoms exchanged with their elements and the Fermi level at the valence edge of In₀.₅Ga₀.₅As", "methods_and_checks": ["Plane-wave PAW DFT, with waves that fade out about a cutoff of 510 eV and end at 561, the one k-point (¼, ¼, ¼) and 0.01 eV of Gaussian smearing. The meta-GGA r²SCAN and the screened hybrid HSE06 each relaxed all the atoms, at a fixed lattice. Each cell is a periodic stack of 200 to 350 atoms or so, and a charge's images are corrected for in a model of layered dielectrics. Each charge has the lowest form that a search found near that site with the charge kept at the defect. Where a level lies outside the stack's gap, one of its charges is only metastable, and may lie several eV over a form that gives its carrier to the bands. A layer's band edges are calculated apart, in the same functional on a k-mesh, and lined up by the potential at its inner atoms. They are the bulk material's, and lack a thin layer's confinement, though a monolayer's are those of the lone sheet. A crystal's have r²SCAN's shift from spin–orbit coupling, which nothing else has, and a glass's lie in the tails of its bands. Against 10 measured levels of dangling bonds at Si and SiC under SiO₂, HSE06 was 0.58 eV off on average (28% of the gap). That failed our check, as it did no better between like cases than predicting no change. On Si its +1/0 levels were on average 0.31 eV too low (28%), and its 0/−1 levels 0.13 eV too high (12%). On SiC those of a C adatom over a second-layer C, which may not be the measured centre, were 2.01 eV too high (62%). Against 46 measured levels of main-group defects in bulk crystals, placed in the middle of such stacks' channels, HSE06 gave a value for 43, and was 0.13 eV off on average (7% of the gap). That missed our marks, but beat predicting no change between like cases. Against 24 measured levels of transition metals placed likewise, HSE06 was 0.18 eV off on average (13% of the gap). That passed our check. Against 7 measured valence offsets of heterojunctions, HSE06 was 0.12 eV off on average (23% of their size). That missed our marks, but beat predicting no change between like cases. HSE06's isotropic hyperfine couplings were a median of 22% from 9 measured ones. That missed our marks, but beat predicting no change between like cases."], "members": [{"member": "0.7 Å into the In₀.₅Al₀.₅As from interface 1, the (001) interface of In₀.₅Ga₀.₅As under In₀.₅Al₀.₅As (at Al109, which was bonded to four As)", "note": "In HSE06's charge +3, +2, +1 and 0 a neighbouring As has moved into the vacant site and left its own, which makes another defect. So a level between such a charge and another joins two different defects.", "HSE06": 3.49, "HISS": 3.54, "r²SCAN": 4.13}, {"member": "3.7 Å into the In₀.₅Al₀.₅As from interface 1, the (001) interface of In₀.₅Ga₀.₅As under In₀.₅Al₀.₅As (at Al125, which was bonded to four As)", "note": "In HSE06's charge +3, +2, +1 and 0 a neighbouring As has moved into the vacant site and left its own, which makes another defect. So a level between such a charge and another joins two different defects.", "HSE06": 3.77, "HISS": 3.81, "r²SCAN": 4.41}, {"member": "6.6 Å into the In₀.₅Al₀.₅As from interface 1, the (001) interface of In₀.₅Ga₀.₅As under In₀.₅Al₀.₅As (at Al141, which was bonded to four As)", "note": "In HSE06's charge +3, +2, +1 and 0 a neighbouring As has moved into the vacant site and left its own, which makes another defect. So a level between such a charge and another joins two different defects.", "HSE06": 3.8, "HISS": 3.84, "r²SCAN": 4.46}], "agreement": {"margin": 0.05, "all methods": {"on_each_member's_sign": {"agree": 3, "disagree": 0}, "on_each_pair's_order": {"agree": 2, "disagree": 0, "too_close_to_tell": 1}}, "HISS against HSE06": {"on_each_member's_sign": {"agree": 3, "disagree": 0}, "on_each_pair's_order": {"agree": 2, "disagree": 0, "too_close_to_tell": 1}, "mean_difference": 0.0433, "mean_absolute_difference_as_percent_of_the_mean_size": 1.2, "mean_absolute_difference_in_changes_between_members_as_percent_of_their_mean_size": 3.2}, "r²SCAN against HSE06": {"on_each_member's_sign": {"agree": 3, "disagree": 0}, "on_each_pair's_order": {"agree": 2, "disagree": 0, "too_close_to_tell": 1}, "mean_difference": 0.647, "mean_absolute_difference_as_percent_of_the_mean_size": 17.5, "mean_absolute_difference_in_changes_between_members_as_percent_of_their_mean_size": 6.5}}}, {"quantity": "the formation energy of charge +2, in eV, with atoms exchanged with their elements and the Fermi level at the valence edge of In₀.₅Ga₀.₅As", "methods_and_checks": ["Plane-wave PAW DFT, with waves that fade out about a cutoff of 510 eV and end at 561, the one k-point (¼, ¼, ¼) and 0.01 eV of Gaussian smearing. The meta-GGA r²SCAN and the screened hybrid HSE06 each relaxed all the atoms, at a fixed lattice. Each cell is a periodic stack of 200 to 350 atoms or so, and a charge's images are corrected for in a model of layered dielectrics. Each charge has the lowest form that a search found near that site with the charge kept at the defect. Where a level lies outside the stack's gap, one of its charges is only metastable, and may lie several eV over a form that gives its carrier to the bands. A layer's band edges are calculated apart, in the same functional on a k-mesh, and lined up by the potential at its inner atoms. They are the bulk material's, and lack a thin layer's confinement, though a monolayer's are those of the lone sheet. A crystal's have r²SCAN's shift from spin–orbit coupling, which nothing else has, and a glass's lie in the tails of its bands. Against 10 measured levels of dangling bonds at Si and SiC under SiO₂, HSE06 was 0.58 eV off on average (28% of the gap). That failed our check, as it did no better between like cases than predicting no change. On Si its +1/0 levels were on average 0.31 eV too low (28%), and its 0/−1 levels 0.13 eV too high (12%). On SiC those of a C adatom over a second-layer C, which may not be the measured centre, were 2.01 eV too high (62%). Against 46 measured levels of main-group defects in bulk crystals, placed in the middle of such stacks' channels, HSE06 gave a value for 43, and was 0.13 eV off on average (7% of the gap). That missed our marks, but beat predicting no change between like cases. Against 24 measured levels of transition metals placed likewise, HSE06 was 0.18 eV off on average (13% of the gap). That passed our check. Against 7 measured valence offsets of heterojunctions, HSE06 was 0.12 eV off on average (23% of their size). That missed our marks, but beat predicting no change between like cases. HSE06's isotropic hyperfine couplings were a median of 22% from 9 measured ones. That missed our marks, but beat predicting no change between like cases."], "members": [{"member": "0.7 Å into the In₀.₅Al₀.₅As from interface 1, the (001) interface of In₀.₅Ga₀.₅As under In₀.₅Al₀.₅As (at Al109, which was bonded to four As)", "note": "In HSE06's charge +3, +2, +1 and 0 a neighbouring As has moved into the vacant site and left its own, which makes another defect. So a level between such a charge and another joins two different defects.", "HSE06": 3.61, "HISS": 3.86}, {"member": "3.7 Å into the In₀.₅Al₀.₅As from interface 1, the (001) interface of In₀.₅Ga₀.₅As under In₀.₅Al₀.₅As (at Al125, which was bonded to four As)", "note": "In HSE06's charge +3, +2, +1 and 0 a neighbouring As has moved into the vacant site and left its own, which makes another defect. So a level between such a charge and another joins two different defects.", "HSE06": 3.88, "HISS": 4.11}, {"member": "6.6 Å into the In₀.₅Al₀.₅As from interface 1, the (001) interface of In₀.₅Ga₀.₅As under In₀.₅Al₀.₅As (at Al141, which was bonded to four As)", "note": "In HSE06's charge +3, +2, +1 and 0 a neighbouring As has moved into the vacant site and left its own, which makes another defect. So a level between such a charge and another joins two different defects.", "HSE06": 3.9, "HISS": 4.13}], "agreement": {"margin": 0.05, "HISS against HSE06": {"on_each_member's_sign": {"agree": 3, "disagree": 0}, "on_each_pair's_order": {"agree": 2, "disagree": 0, "too_close_to_tell": 1}, "mean_difference": 0.237, "mean_absolute_difference_as_percent_of_the_mean_size": 6.2, "mean_absolute_difference_in_changes_between_members_as_percent_of_their_mean_size": 6.9}}}, {"quantity": "the formation energy of charge +1, in eV, with atoms exchanged with their elements and the Fermi level at the valence edge of In₀.₅Ga₀.₅As", "methods_and_checks": ["Plane-wave PAW DFT, with waves that fade out about a cutoff of 510 eV and end at 561, the one k-point (¼, ¼, ¼) and 0.01 eV of Gaussian smearing. The meta-GGA r²SCAN and the screened hybrid HSE06 each relaxed all the atoms, at a fixed lattice. Each cell is a periodic stack of 200 to 350 atoms or so, and a charge's images are corrected for in a model of layered dielectrics. Each charge has the lowest form that a search found near that site with the charge kept at the defect. Where a level lies outside the stack's gap, one of its charges is only metastable, and may lie several eV over a form that gives its carrier to the bands. A layer's band edges are calculated apart, in the same functional on a k-mesh, and lined up by the potential at its inner atoms. They are the bulk material's, and lack a thin layer's confinement, though a monolayer's are those of the lone sheet. A crystal's have r²SCAN's shift from spin–orbit coupling, which nothing else has, and a glass's lie in the tails of its bands. Against 10 measured levels of dangling bonds at Si and SiC under SiO₂, HSE06 was 0.58 eV off on average (28% of the gap). That failed our check, as it did no better between like cases than predicting no change. On Si its +1/0 levels were on average 0.31 eV too low (28%), and its 0/−1 levels 0.13 eV too high (12%). On SiC those of a C adatom over a second-layer C, which may not be the measured centre, were 2.01 eV too high (62%). Against 46 measured levels of main-group defects in bulk crystals, placed in the middle of such stacks' channels, HSE06 gave a value for 43, and was 0.13 eV off on average (7% of the gap). That missed our marks, but beat predicting no change between like cases. Against 24 measured levels of transition metals placed likewise, HSE06 was 0.18 eV off on average (13% of the gap). That passed our check. Against 7 measured valence offsets of heterojunctions, HSE06 was 0.12 eV off on average (23% of their size). That missed our marks, but beat predicting no change between like cases. HSE06's isotropic hyperfine couplings were a median of 22% from 9 measured ones. That missed our marks, but beat predicting no change between like cases."], "members": [{"member": "0.7 Å into the In₀.₅Al₀.₅As from interface 1, the (001) interface of In₀.₅Ga₀.₅As under In₀.₅Al₀.₅As (at Al109, which was bonded to four As)", "note": "In HSE06's charge +3, +2, +1 and 0 a neighbouring As has moved into the vacant site and left its own, which makes another defect. So a level between such a charge and another joins two different defects.", "HSE06": 3.23, "HISS": 3.62, "r²SCAN": 3.43}, {"member": "3.7 Å into the In₀.₅Al₀.₅As from interface 1, the (001) interface of In₀.₅Ga₀.₅As under In₀.₅Al₀.₅As (at Al125, which was bonded to four As)", "note": "In HSE06's charge +3, +2, +1 and 0 a neighbouring As has moved into the vacant site and left its own, which makes another defect. So a level between such a charge and another joins two different defects.", "HSE06": 3.3, "HISS": 3.7, "r²SCAN": 3.51}, {"member": "6.6 Å into the In₀.₅Al₀.₅As from interface 1, the (001) interface of In₀.₅Ga₀.₅As under In₀.₅Al₀.₅As (at Al141, which was bonded to four As)", "note": "In HSE06's charge +3, +2, +1 and 0 a neighbouring As has moved into the vacant site and left its own, which makes another defect. So a level between such a charge and another joins two different defects.", "HSE06": 3.31, "HISS": 3.71, "r²SCAN": 3.52}], "agreement": {"margin": 0.05, "all methods": {"on_each_member's_sign": {"agree": 3, "disagree": 0}, "on_each_pair's_order": {"agree": 2, "disagree": 0, "too_close_to_tell": 1}}, "HISS against HSE06": {"on_each_member's_sign": {"agree": 3, "disagree": 0}, "on_each_pair's_order": {"agree": 2, "disagree": 0, "too_close_to_tell": 1}, "mean_difference": 0.397, "mean_absolute_difference_as_percent_of_the_mean_size": 12.1, "mean_absolute_difference_in_changes_between_members_as_percent_of_their_mean_size": 12.5}, "r²SCAN against HSE06": {"on_each_member's_sign": {"agree": 3, "disagree": 0}, "on_each_pair's_order": {"agree": 2, "disagree": 0, "too_close_to_tell": 1}, "mean_difference": 0.207, "mean_absolute_difference_as_percent_of_the_mean_size": 6.3, "mean_absolute_difference_in_changes_between_members_as_percent_of_their_mean_size": 12.5}}}, {"quantity": "the formation energy of charge 0, in eV, with atoms exchanged with their elements", "methods_and_checks": ["Plane-wave PAW DFT, with waves that fade out about a cutoff of 510 eV and end at 561, the one k-point (¼, ¼, ¼) and 0.01 eV of Gaussian smearing. The meta-GGA r²SCAN and the screened hybrid HSE06 each relaxed all the atoms, at a fixed lattice. Each cell is a periodic stack of 200 to 350 atoms or so, and a charge's images are corrected for in a model of layered dielectrics. Each charge has the lowest form that a search found near that site with the charge kept at the defect. Where a level lies outside the stack's gap, one of its charges is only metastable, and may lie several eV over a form that gives its carrier to the bands. A layer's band edges are calculated apart, in the same functional on a k-mesh, and lined up by the potential at its inner atoms. They are the bulk material's, and lack a thin layer's confinement, though a monolayer's are those of the lone sheet. A crystal's have r²SCAN's shift from spin–orbit coupling, which nothing else has, and a glass's lie in the tails of its bands. Against 10 measured levels of dangling bonds at Si and SiC under SiO₂, HSE06 was 0.58 eV off on average (28% of the gap). That failed our check, as it did no better between like cases than predicting no change. On Si its +1/0 levels were on average 0.31 eV too low (28%), and its 0/−1 levels 0.13 eV too high (12%). On SiC those of a C adatom over a second-layer C, which may not be the measured centre, were 2.01 eV too high (62%). Against 46 measured levels of main-group defects in bulk crystals, placed in the middle of such stacks' channels, HSE06 gave a value for 43, and was 0.13 eV off on average (7% of the gap). That missed our marks, but beat predicting no change between like cases. Against 24 measured levels of transition metals placed likewise, HSE06 was 0.18 eV off on average (13% of the gap). That passed our check. Against 7 measured valence offsets of heterojunctions, HSE06 was 0.12 eV off on average (23% of their size). That missed our marks, but beat predicting no change between like cases. HSE06's isotropic hyperfine couplings were a median of 22% from 9 measured ones. That missed our marks, but beat predicting no change between like cases."], "members": [{"member": "0.7 Å into the In₀.₅Al₀.₅As from interface 1, the (001) interface of In₀.₅Ga₀.₅As under In₀.₅Al₀.₅As (at Al109, which was bonded to four As)", "note": "In HSE06's charge +3, +2, +1 and 0 a neighbouring As has moved into the vacant site and left its own, which makes another defect. So a level between such a charge and another joins two different defects.", "HSE06": 3.99, "HISS": 4.6, "r²SCAN": 3.93}, {"member": "3.7 Å into the In₀.₅Al₀.₅As from interface 1, the (001) interface of In₀.₅Ga₀.₅As under In₀.₅Al₀.₅As (at Al125, which was bonded to four As)", "note": "In HSE06's charge +3, +2, +1 and 0 a neighbouring As has moved into the vacant site and left its own, which makes another defect. So a level between such a charge and another joins two different defects.", "HSE06": 4.27, "HISS": 4.92, "r²SCAN": 4.23}, {"member": "6.6 Å into the In₀.₅Al₀.₅As from interface 1, the (001) interface of In₀.₅Ga₀.₅As under In₀.₅Al₀.₅As (at Al141, which was bonded to four As)", "note": "In HSE06's charge +3, +2, +1 and 0 a neighbouring As has moved into the vacant site and left its own, which makes another defect. So a level between such a charge and another joins two different defects.", "HSE06": 4.29, "HISS": 4.95, "r²SCAN": 4.25}], "agreement": {"margin": 0.05, "all methods": {"on_each_member's_sign": {"agree": 3, "disagree": 0}, "on_each_pair's_order": {"agree": 2, "disagree": 0, "too_close_to_tell": 1}}, "HISS against HSE06": {"on_each_member's_sign": {"agree": 3, "disagree": 0}, "on_each_pair's_order": {"agree": 2, "disagree": 0, "too_close_to_tell": 1}, "mean_difference": 0.64, "mean_absolute_difference_as_percent_of_the_mean_size": 15.3, "mean_absolute_difference_in_changes_between_members_as_percent_of_their_mean_size": 16.7}, "r²SCAN against HSE06": {"on_each_member's_sign": {"agree": 3, "disagree": 0}, "on_each_pair's_order": {"agree": 2, "disagree": 0, "too_close_to_tell": 1}, "mean_difference": -0.0467, "mean_absolute_difference_as_percent_of_the_mean_size": 1.1, "mean_absolute_difference_in_changes_between_members_as_percent_of_their_mean_size": 6.7}}}, {"quantity": "the formation energy of charge −1, in eV, with atoms exchanged with their elements and the Fermi level at the valence edge of In₀.₅Ga₀.₅As", "methods_and_checks": ["Plane-wave PAW DFT, with waves that fade out about a cutoff of 510 eV and end at 561, the one k-point (¼, ¼, ¼) and 0.01 eV of Gaussian smearing. The meta-GGA r²SCAN and the screened hybrid HSE06 each relaxed all the atoms, at a fixed lattice. Each cell is a periodic stack of 200 to 350 atoms or so, and a charge's images are corrected for in a model of layered dielectrics. Each charge has the lowest form that a search found near that site with the charge kept at the defect. Where a level lies outside the stack's gap, one of its charges is only metastable, and may lie several eV over a form that gives its carrier to the bands. A layer's band edges are calculated apart, in the same functional on a k-mesh, and lined up by the potential at its inner atoms. They are the bulk material's, and lack a thin layer's confinement, though a monolayer's are those of the lone sheet. A crystal's have r²SCAN's shift from spin–orbit coupling, which nothing else has, and a glass's lie in the tails of its bands. Against 10 measured levels of dangling bonds at Si and SiC under SiO₂, HSE06 was 0.58 eV off on average (28% of the gap). That failed our check, as it did no better between like cases than predicting no change. On Si its +1/0 levels were on average 0.31 eV too low (28%), and its 0/−1 levels 0.13 eV too high (12%). On SiC those of a C adatom over a second-layer C, which may not be the measured centre, were 2.01 eV too high (62%). Against 46 measured levels of main-group defects in bulk crystals, placed in the middle of such stacks' channels, HSE06 gave a value for 43, and was 0.13 eV off on average (7% of the gap). That missed our marks, but beat predicting no change between like cases. Against 24 measured levels of transition metals placed likewise, HSE06 was 0.18 eV off on average (13% of the gap). That passed our check. Against 7 measured valence offsets of heterojunctions, HSE06 was 0.12 eV off on average (23% of their size). That missed our marks, but beat predicting no change between like cases. HSE06's isotropic hyperfine couplings were a median of 22% from 9 measured ones. That missed our marks, but beat predicting no change between like cases."], "members": [{"member": "0.7 Å into the In₀.₅Al₀.₅As from interface 1, the (001) interface of In₀.₅Ga₀.₅As under In₀.₅Al₀.₅As (at Al109, which was bonded to four As)", "note": "In HSE06's charge +3, +2, +1 and 0 a neighbouring As has moved into the vacant site and left its own, which makes another defect. So a level between such a charge and another joins two different defects.", "HSE06": 4.57, "HISS": 5.18, "r²SCAN": 4.15}, {"member": "3.7 Å into the In₀.₅Al₀.₅As from interface 1, the (001) interface of In₀.₅Ga₀.₅As under In₀.₅Al₀.₅As (at Al125, which was bonded to four As)", "note": "In HSE06's charge +3, +2, +1 and 0 a neighbouring As has moved into the vacant site and left its own, which makes another defect. So a level between such a charge and another joins two different defects.", "HSE06": 4.64, "HISS": 5.21, "r²SCAN": 4.23}, {"member": "6.6 Å into the In₀.₅Al₀.₅As from interface 1, the (001) interface of In₀.₅Ga₀.₅As under In₀.₅Al₀.₅As (at Al141, which was bonded to four As)", "note": "In HSE06's charge +3, +2, +1 and 0 a neighbouring As has moved into the vacant site and left its own, which makes another defect. So a level between such a charge and another joins two different defects.", "HSE06": 4.66, "HISS": 5.23, "r²SCAN": 4.26}], "agreement": {"margin": 0.05, "all methods": {"on_each_member's_sign": {"agree": 3, "disagree": 0}, "on_each_pair's_order": {"agree": 0, "disagree": 0, "too_close_to_tell": 3}}, "HISS against HSE06": {"on_each_member's_sign": {"agree": 3, "disagree": 0}, "on_each_pair's_order": {"agree": 0, "disagree": 0, "too_close_to_tell": 3}, "mean_difference": 0.583, "mean_absolute_difference_as_percent_of_the_mean_size": 12.6, "mean_absolute_difference_in_changes_between_members_as_percent_of_their_mean_size": 44.4}, "r²SCAN against HSE06": {"on_each_member's_sign": {"agree": 3, "disagree": 0}, "on_each_pair's_order": {"agree": 2, "disagree": 0, "too_close_to_tell": 1}, "mean_absolute_difference_as_percent_of_the_mean_size": 8.9, "mean_absolute_difference_in_changes_between_members_as_percent_of_their_mean_size": 22.2}}}, {"quantity": "the formation energy of charge −2, in eV, with atoms exchanged with their elements and the Fermi level at the valence edge of In₀.₅Ga₀.₅As", "methods_and_checks": ["Plane-wave PAW DFT, with waves that fade out about a cutoff of 510 eV and end at 561, the one k-point (¼, ¼, ¼) and 0.01 eV of Gaussian smearing. The meta-GGA r²SCAN and the screened hybrid HSE06 each relaxed all the atoms, at a fixed lattice. Each cell is a periodic stack of 200 to 350 atoms or so, and a charge's images are corrected for in a model of layered dielectrics. Each charge has the lowest form that a search found near that site with the charge kept at the defect. Where a level lies outside the stack's gap, one of its charges is only metastable, and may lie several eV over a form that gives its carrier to the bands. A layer's band edges are calculated apart, in the same functional on a k-mesh, and lined up by the potential at its inner atoms. They are the bulk material's, and lack a thin layer's confinement, though a monolayer's are those of the lone sheet. A crystal's have r²SCAN's shift from spin–orbit coupling, which nothing else has, and a glass's lie in the tails of its bands. Against 10 measured levels of dangling bonds at Si and SiC under SiO₂, HSE06 was 0.58 eV off on average (28% of the gap). That failed our check, as it did no better between like cases than predicting no change. On Si its +1/0 levels were on average 0.31 eV too low (28%), and its 0/−1 levels 0.13 eV too high (12%). On SiC those of a C adatom over a second-layer C, which may not be the measured centre, were 2.01 eV too high (62%). Against 46 measured levels of main-group defects in bulk crystals, placed in the middle of such stacks' channels, HSE06 gave a value for 43, and was 0.13 eV off on average (7% of the gap). That missed our marks, but beat predicting no change between like cases. Against 24 measured levels of transition metals placed likewise, HSE06 was 0.18 eV off on average (13% of the gap). That passed our check. Against 7 measured valence offsets of heterojunctions, HSE06 was 0.12 eV off on average (23% of their size). That missed our marks, but beat predicting no change between like cases. HSE06's isotropic hyperfine couplings were a median of 22% from 9 measured ones. That missed our marks, but beat predicting no change between like cases."], "members": [{"member": "0.7 Å into the In₀.₅Al₀.₅As from interface 1, the (001) interface of In₀.₅Ga₀.₅As under In₀.₅Al₀.₅As (at Al109, which was bonded to four As)", "note": "In HSE06's charge +3, +2, +1 and 0 a neighbouring As has moved into the vacant site and left its own, which makes another defect. So a level between such a charge and another joins two different defects.", "HSE06": 4.8, "HISS": 5.59, "r²SCAN": 4.2}, {"member": "3.7 Å into the In₀.₅Al₀.₅As from interface 1, the (001) interface of In₀.₅Ga₀.₅As under In₀.₅Al₀.₅As (at Al125, which was bonded to four As)", "note": "In HSE06's charge +3, +2, +1 and 0 a neighbouring As has moved into the vacant site and left its own, which makes another defect. So a level between such a charge and another joins two different defects.", "HSE06": 4.86, "HISS": 5.65, "r²SCAN": 4.29}, {"member": "6.6 Å into the In₀.₅Al₀.₅As from interface 1, the (001) interface of In₀.₅Ga₀.₅As under In₀.₅Al₀.₅As (at Al141, which was bonded to four As)", "note": "In HSE06's charge +3, +2, +1 and 0 a neighbouring As has moved into the vacant site and left its own, which makes another defect. So a level between such a charge and another joins two different defects.", "HSE06": 4.89, "HISS": 5.67, "r²SCAN": 4.32}], "agreement": {"margin": 0.05, "all methods": {"on_each_member's_sign": {"agree": 3, "disagree": 0}, "on_each_pair's_order": {"agree": 2, "disagree": 0, "too_close_to_tell": 1}}, "HISS against HSE06": {"on_each_member's_sign": {"agree": 3, "disagree": 0}, "on_each_pair's_order": {"agree": 2, "disagree": 0, "too_close_to_tell": 1}, "mean_difference": 0.787, "mean_absolute_difference_as_percent_of_the_mean_size": 16.2, "mean_absolute_difference_in_changes_between_members_as_percent_of_their_mean_size": 11.1}, "r²SCAN against HSE06": {"on_each_member's_sign": {"agree": 3, "disagree": 0}, "on_each_pair's_order": {"agree": 2, "disagree": 0, "too_close_to_tell": 1}, "mean_absolute_difference_as_percent_of_the_mean_size": 12.0, "mean_absolute_difference_in_changes_between_members_as_percent_of_their_mean_size": 33.3}}}, {"quantity": "the formation energy of charge −3, in eV, with atoms exchanged with their elements and the Fermi level at the valence edge of In₀.₅Ga₀.₅As", "methods_and_checks": ["Plane-wave PAW DFT, with waves that fade out about a cutoff of 510 eV and end at 561, the one k-point (¼, ¼, ¼) and 0.01 eV of Gaussian smearing. The meta-GGA r²SCAN and the screened hybrid HSE06 each relaxed all the atoms, at a fixed lattice. Each cell is a periodic stack of 200 to 350 atoms or so, and a charge's images are corrected for in a model of layered dielectrics. Each charge has the lowest form that a search found near that site with the charge kept at the defect. Where a level lies outside the stack's gap, one of its charges is only metastable, and may lie several eV over a form that gives its carrier to the bands. A layer's band edges are calculated apart, in the same functional on a k-mesh, and lined up by the potential at its inner atoms. They are the bulk material's, and lack a thin layer's confinement, though a monolayer's are those of the lone sheet. A crystal's have r²SCAN's shift from spin–orbit coupling, which nothing else has, and a glass's lie in the tails of its bands. Against 10 measured levels of dangling bonds at Si and SiC under SiO₂, HSE06 was 0.58 eV off on average (28% of the gap). That failed our check, as it did no better between like cases than predicting no change. On Si its +1/0 levels were on average 0.31 eV too low (28%), and its 0/−1 levels 0.13 eV too high (12%). On SiC those of a C adatom over a second-layer C, which may not be the measured centre, were 2.01 eV too high (62%). Against 46 measured levels of main-group defects in bulk crystals, placed in the middle of such stacks' channels, HSE06 gave a value for 43, and was 0.13 eV off on average (7% of the gap). That missed our marks, but beat predicting no change between like cases. Against 24 measured levels of transition metals placed likewise, HSE06 was 0.18 eV off on average (13% of the gap). That passed our check. Against 7 measured valence offsets of heterojunctions, HSE06 was 0.12 eV off on average (23% of their size). That missed our marks, but beat predicting no change between like cases. HSE06's isotropic hyperfine couplings were a median of 22% from 9 measured ones. That missed our marks, but beat predicting no change between like cases."], "members": [{"member": "0.7 Å into the In₀.₅Al₀.₅As from interface 1, the (001) interface of In₀.₅Ga₀.₅As under In₀.₅Al₀.₅As (at Al109, which was bonded to four As)", "note": "In HSE06's charge +3, +2, +1 and 0 a neighbouring As has moved into the vacant site and left its own, which makes another defect. So a level between such a charge and another joins two different defects.", "HSE06": 5.36, "HISS": 6.37, "r²SCAN": 4.59}, {"member": "3.7 Å into the In₀.₅Al₀.₅As from interface 1, the (001) interface of In₀.₅Ga₀.₅As under In₀.₅Al₀.₅As (at Al125, which was bonded to four As)", "note": "In HSE06's charge +3, +2, +1 and 0 a neighbouring As has moved into the vacant site and left its own, which makes another defect. So a level between such a charge and another joins two different defects.", "HSE06": 5.44, "HISS": 6.45, "r²SCAN": 4.68}, {"member": "6.6 Å into the In₀.₅Al₀.₅As from interface 1, the (001) interface of In₀.₅Ga₀.₅As under In₀.₅Al₀.₅As (at Al141, which was bonded to four As)", "note": "In HSE06's charge +3, +2, +1 and 0 a neighbouring As has moved into the vacant site and left its own, which makes another defect. So a level between such a charge and another joins two different defects.", "HSE06": 5.47, "HISS": 6.48, "r²SCAN": 4.72}], "agreement": {"margin": 0.05, "all methods": {"on_each_member's_sign": {"agree": 3, "disagree": 0}, "on_each_pair's_order": {"agree": 2, "disagree": 0, "too_close_to_tell": 1}}, "HISS against HSE06": {"on_each_member's_sign": {"agree": 3, "disagree": 0}, "on_each_pair's_order": {"agree": 2, "disagree": 0, "too_close_to_tell": 1}, "mean_difference": 1.01, "mean_absolute_difference_as_percent_of_the_mean_size": 18.6, "mean_absolute_difference_in_changes_between_members_as_percent_of_their_mean_size": 0.0}, "r²SCAN against HSE06": {"on_each_member's_sign": {"agree": 3, "disagree": 0}, "on_each_pair's_order": {"agree": 2, "disagree": 0, "too_close_to_tell": 1}, "mean_difference": -0.76, "mean_absolute_difference_as_percent_of_the_mean_size": 14.0, "mean_absolute_difference_in_changes_between_members_as_percent_of_their_mean_size": 18.2}}}]}